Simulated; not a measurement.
{"title": "CH₂F₂ breaking its C–F bond, on bare α-Al₂O₃(0001)", "sort": "an etchant's dissociation", "process": "chemical etching, by neutral molecules or atoms in a vacuum, with no ions, light or solvent", "equation": "the surface + CH₂F₂(g) → CH₂F (on 1 O) + F (on 1 Al)", "notation": "A star marks an atom that is bound to the rest of the solid, a dot a dangling bond, and (g) one molecule or atom in the gas.", "surface": "bare α-Al₂O₃(0001).", "molecules": ["CH₂F₂, difluoromethane"], "series": [{"series": "A molecule breaks one of its bonds on a bare surface (the surface: bare α-Al₂O₃(0001))", "what_changes": "the etchant", "here": "CH₂F₂"}, {"series": "A molecule breaks one of its bonds on a bare surface (the etchant: CH₂F₂)", "what_changes": "the surface and its site", "here": "bare α-Al₂O₃(0001)"}], "method": {"slab": "The slab was cut from the bulk crystal, with 4 Al–O₃–Al layers, of which the lowest is held. Its back is bare and relaxed. For this record DFT relaxed all but the 35 held atoms of the slab's 140 (Al₅₆O₈₄), in a periodic cell of 12.58 by 12.58 Å at 120° (1.37 nm²) that is 22.5 Å high. The cell's sides and the held atoms' places were set beforehand, with our DFT code, another plane-wave PAW code.", "dft": "Plane-wave PAW DFT in VASP 6.6.1, with a cutoff of 500 eV, the Γ point alone, Gaussian smearing of 0.01 eV and a dipole correction. Each gas is one molecule in a box, at the same cutoff. The PAW datasets are VASP's Al, C_GW_new, F_GW_new, H_GW and O_GW_new, whose projectors are applied in real space on slabs. Structures were converged on r²SCAN+rVV10's own forces, to 0.03 eV/Å unless a doubt says otherwise, by our optimiser, in which a learned potential only chooses the next point. Each energy is then a single point from a fresh start, with its total moment held at a whole number. Where a closed shell on a slab had orbitals that polarise easily, or a narrow gap, a start with opposed moments was tried too, and a triplet if that won, if the gap was narrow or, in r²SCAN+rVV10, if one atom had filled and empty levels close together. A molecule with a small gap was tried at other total moments. Other methods began from r²SCAN+rVV10's moments, and on a slab kept an open shell's total. The lowest state is given, and that search can miss a lower one. The values in HSE06-D3(BJ), rev-vdW-DF2 and RPBE are such single points on r²SCAN+rVV10's structures, and not those methods' own minima or saddles. RPBE has no dispersion term, so can put a state that dispersion binds, as it does a large adsorbed molecule, far too high. Short launches in RPBE start each run, seed its spins, and print the charges of r²SCAN+rVV10's orbitals, which they then hold still. Their energies and forces, of which VASP can warn, aren't used. HSE06's exact exchange is on VASP's coarser grid (PRECFOCK = Fast), which by an estimate puts about 1% of such cases off by 0.02 to 0.05 eV, or over 10% of a small value.", "search": "Paths were searched with the potential PET-MAD (PET-MAD-S 1.6, learned from r²SCAN without spin), with D3(BJ) added. From 2 choices of reacting atoms it relaxed 112 poses with the bonds half made, tried to climb from 16 of them to saddles, and drove the bonds from 10 other starts, and found 10 paths, repeats included. 3 of the lowest paths were then tried in DFT. The record gives one that runs downhill from the gas if there is one, and otherwise the lowest, preferring those without side reactions. Each saddle has a negative curvature in DFT, and was followed down on both sides. A lower path, or another reaction altogether, may exist. Any barrier between the gas and the path's start wasn't searched for in DFT. Beside those counts, a second search from 35 new starts, with another learned potential, offered DFT no further path. The lowest product was sought from poses of the whole gas, and then by 201 relaxations in another learned potential, with the fragments set down at random sites or as in like cases' products. DFT relaxed 4 of the forms that those searches gave. The times that are listed leave out those searches' runs on the potentials.", "zero_point_terms": "They are harmonic, from the vibrations of 13 atoms at and around the reacting bonds, with all the others held. DFT's are from central differences of 0.03 Å, which soften the turning of an X–H, so that a free H₂'s or HF's reads up to about 200i cm⁻¹. "}, "known_errors": ["This sort of step hasn't been checked against measurements. Where 17 saddles from the same search were set against experiments, mostly for small molecules on silicon and metals, r²SCAN+rVV10's energy from the gas was off by 0.38 eV on average (70% of their mean size), and too low in 16. These checks, and any counts of repeated searches, are from calculations in our DFT code, another code. The quickest 26 of 28 steps that were searched afresh in both codes had the same sort of outcome, though in one a search found only a part of the path. Their r²SCAN+rVV10 barriers and other energies differed by a mean 0.018 eV (under 2%), and by at most 0.05 eV but for two reaction energies (0.13 and 0.28 eV), whose searches probably found different products. The other 2 weren't compared.", "In a random 44 steps with a whole barrier, a harder search from another seed moved that by a mean 0.04 eV (3%), and lowered no highest saddle by over 0.05 eV, but in two it found only a barrier 0.3 or 0.5 eV (5 or 48%) higher. Of eight with a partial or stray path, it lowered one by 1.05 eV (75% of those barriers' mean). Of 11 with no barrier, it gave a saddle in one. ", "Energies are electronic ones, extrapolated to no smearing, with no zero-point, thermal or entropy terms and no spin–orbit coupling. They hold for this slab and coverage, and the slab's size wasn't varied for this case.", "The usual search tries only some starts, at nearby pairs of sites, so for a dissociation it can miss a much easier route, such as an attack from another side or by a farther atom."], "reacting_bonds": {"mechanism_searched": "One C–F bond parts. The halves were drawn towards open atoms of the surface, but are free to end anywhere, or to part further.", "site_and_mechanism": "with F drawn to Al and C to O", "bonds_to_break": ["F144–C141"], "pairs_that_the_search_drew_together": ["Al134–F144", "O118–C141"]}, "outcome": "One saddle was found on the path. The lowest product found with no other bond of the gas parted is CH₂F (on 1 Al and 1 O) + F (on 1 Al).", "values": [{"quantity": "barrier", "definition": "The energy of the saddle less that of the path's start.", "eV": {"r²SCAN+rVV10": 0.76, "HSE06-D3(BJ)": 0.91, "rev-vdW-DF2": 0.7, "RPBE": 0.82}, "agreement": "The slab's 3 methods with dispersion span 0.21 eV, or 28% of r²SCAN+rVV10's value.", "zero_point_term_to_add_eV": {"r²SCAN+rVV10": -0.04}}, {"quantity": "saddle's energy from the gas", "definition": "The energy of the saddle less that of the reactants apart. It's negative where the saddle lies below the gas's level.", "eV": {"r²SCAN+rVV10": -0.2, "HSE06-D3(BJ)": 0.06, "rev-vdW-DF2": -0.1, "RPBE": 0.51}, "agreement": "The slab's 3 methods with dispersion disagree on the sign, and span 0.26 eV, or 130% of r²SCAN+rVV10's value. RPBE, without dispersion, has the opposite sign to r²SCAN+rVV10.", "zero_point_term_to_add_eV": {"r²SCAN+rVV10": 0.0}}, {"quantity": "reverse barrier", "definition": "The energy of the saddle less that of the path's end.", "eV": {"r²SCAN+rVV10": 1.94, "HSE06-D3(BJ)": 2.07, "rev-vdW-DF2": 1.82, "RPBE": 1.74}, "agreement": "The slab's 3 methods with dispersion span 0.25 eV, or 13% of r²SCAN+rVV10's value.", "zero_point_term_to_add_eV": {"r²SCAN+rVV10": -0.06}}, {"quantity": "adsorption energy", "definition": "The energy of the path's start less that of the reactants apart. It's negative where the gas binds, before it reacts. Only places near the reacting sites were searched.", "eV": {"r²SCAN+rVV10": -0.96, "HSE06-D3(BJ)": -0.85, "rev-vdW-DF2": -0.8, "RPBE": -0.31}, "agreement": "The slab's 3 methods with dispersion agree on the sign, and span 0.16 eV, or 17% of r²SCAN+rVV10's value. RPBE, without dispersion, has the same sign as r²SCAN+rVV10.", "zero_point_term_to_add_eV": {"r²SCAN+rVV10": 0.04}}, {"quantity": "reaction energy", "definition": "The energy of the path's end less that of the reactants apart. It's negative where the step releases energy. The product is the minimum in which this path ends, and may not be the lowest.", "eV": {"r²SCAN+rVV10": -2.14, "HSE06-D3(BJ)": -2.02, "rev-vdW-DF2": -1.92, "RPBE": -1.23}, "agreement": "The slab's 3 methods with dispersion agree on the sign, and span 0.22 eV, or 10% of r²SCAN+rVV10's value. RPBE, without dispersion, has the same sign as r²SCAN+rVV10.", "zero_point_term_to_add_eV": {"r²SCAN+rVV10": 0.06}}, {"quantity": "reaction energy to the lowest product found", "definition": "The energy of the same bond's splitting, to the lowest product of a separate search over sites and conformers, which a learned potential proposed and DFT relaxed. No path to that product was calculated. This case's series take this value. In it C141 is bonded to H142, H143, O118, F145 and Al139; F144 is bonded to Al134.", "eV": {"r²SCAN+rVV10": -2.37, "HSE06-D3(BJ)": -2.11, "rev-vdW-DF2": -2.16, "RPBE": -1.44}, "agreement": "The slab's 3 methods with dispersion agree on the sign, and span 0.26 eV, or 11% of r²SCAN+rVV10's value. RPBE, without dispersion, has the same sign as r²SCAN+rVV10."}], "rate_constants": {"about": "log₁₀ of rates in s⁻¹ over one saddle at one site, by harmonic transition-state theory. Each takes its method's energies, and r²SCAN+rVV10's quantum vibrations of the atoms that the zero-point terms cover, with those under 50 cm⁻¹ raised to that. The spread is that of the methods with dispersion. It isn't the whole error, since tunnelling, other paths, anharmonic motion and the other atoms' entropy are left out. None is given where a barrier is too low for the theory, or from a molecule that the method binds by under 3kT. They haven't been checked against measurements, and aren't rates of growth or etching.", "tables": [{"of": "From the gas over the saddle. It's for a free site and an ideal gas at 1 Torr, and holds while adsorbed molecules mostly desorb again. None is given where they would mostly fill the site.", "rates": [{"celsius": 250, "log10_per_second": {"r²SCAN+rVV10": 2.5, "HSE06-D3(BJ)": 0.1, "rev-vdW-DF2": 1.6, "RPBE": -4.3}, "spread_in_decades": 2.4}, {"celsius": 600, "log10_per_second": {"r²SCAN+rVV10": 2.1, "HSE06-D3(BJ)": 0.6, "rev-vdW-DF2": 1.5, "RPBE": -2.0}, "spread_in_decades": 1.5}]}, {"of": "From the path's start over the saddle. The molecule can desorb instead, so this doesn't rank gases by how readily they react.", "rates": [{"celsius": 25, "log10_per_second": {"r²SCAN+rVV10": -0.4, "HSE06-D3(BJ)": -2.9, "rev-vdW-DF2": 0.7, "RPBE": -1.4}, "spread_in_decades": 3.6}, {"celsius": 250, "log10_per_second": {"r²SCAN+rVV10": 4.9, "HSE06-D3(BJ)": 3.5, "rev-vdW-DF2": 5.5, "RPBE": 4.3}, "spread_in_decades": 2.0}, {"celsius": 600, "log10_per_second": {"r²SCAN+rVV10": 7.8, "HSE06-D3(BJ)": 6.9, "rev-vdW-DF2": 8.1, "RPBE": 7.4}, "spread_in_decades": 1.2}]}, {"of": "Backwards from the path's end over the saddle.", "rates": [{"celsius": 25, "log10_per_second": {"r²SCAN+rVV10": -19.4, "HSE06-D3(BJ)": -21.5, "rev-vdW-DF2": -17.3, "RPBE": -16.0}, "spread_in_decades": 4.2}, {"celsius": 250, "log10_per_second": {"r²SCAN+rVV10": -5.5, "HSE06-D3(BJ)": -6.7, "rev-vdW-DF2": -4.3, "RPBE": -3.6}, "spread_in_decades": 2.4}, {"celsius": 600, "log10_per_second": {"r²SCAN+rVV10": 1.9, "HSE06-D3(BJ)": 1.2, "rev-vdW-DF2": 2.6, "RPBE": 3.1}, "spread_in_decades": 1.4}]}]}, "states": {"about": "All of these are r²SCAN+rVV10's, unless a key names another method. An atom's number is its place in the cell, and a bonded neighbour is any atom within about 1.3 times the sum of the covalent radii, which at a saddle can be a mere contact. Energies count from the surface before the step, with any arriving gas far away. An imaginary wavenumber is from DFT's curvature along a direction that the optimiser's model gave, so its size is roughly a lower limit. Stiff vibrations are the harmonic ones above 1300 cm⁻¹, of the atoms around the reacting bonds alone. A slab's gap and edges are those of the whole thin slab at its k-points, surface states and underside included, so they aren't the material's own. Where a molecule has no bound empty level, its LUMO is a state of its box. The dipole is the whole cell's, and is positive where its positive end is on top. Bader's charges are from VASP's smooth valence density, in basins that critic2 found, and in tests lay up to 0.23 e from those of our DFT code (about 6% of Si's, and 10% of H's). ", "in_order": [{"state": "the surface before the step", "is": "a minimum", "bonded_neighbours_Å": {"O118": "Al139 1.69, Al107 1.80, Al104 1.89", "Al134": "O121 1.69, O132 1.69, O113 1.69, Al71 3.17"}, "bader_charges_e": {"O118": -1.65, "Al134": 2.45}, "gap_eV": {"r²SCAN+rVV10": 5.36, "HSE06-D3(BJ)": 6.16}, "band_edges_from_the_vacuum_eV": {"r²SCAN+rVV10": {"highest_filled": -6.7, "lowest_empty": -1.34}, "HSE06-D3(BJ)": {"highest_filled": -7.43, "lowest_empty": -1.28}}, "dipole_e_Å": -0.02}, {"state": "the arriving gas", "is": "a molecule of CH₂F₂", "lengths_Å": {"F144–C141": 1.36}, "stiff_vibrations_per_cm": [1437, 1518, 3028, 3103], "bonded_neighbours_Å": {"C141": "H142 1.09, H143 1.09, F144 1.36, F145 1.36", "F144": "C141 1.36"}, "bader_charges_e": {"C141": 1.16, "F144": -0.67}, "homo_lumo_gap_eV": {"r²SCAN+rVV10": 8.4, "HSE06-D3(BJ)": 9.16}}, {"state": "the path's start", "is": "a minimum", "energy_eV": -0.96, "lengths_Å": {"F144–C141": 1.46, "Al134–F144": 1.9, "O118–C141": 3.08}, "stiff_vibrations_per_cm": [1420, 1501, 3075, 3186], "bonded_neighbours_Å": {"O118": "Al139 1.69, Al107 1.81, Al104 1.90", "Al134": "O113 1.70, O121 1.71, O132 1.71, F144 1.90", "C141": "H143 1.09, H142 1.09, F145 1.33, F144 1.46", "F144": "C141 1.46, Al134 1.90"}, "bader_charges_e": {"O118": -1.65, "Al134": 2.48, "C141": 1.02, "F144": -0.7, "sum over the atoms from the gas": 0.0}, "gap_eV": {"r²SCAN+rVV10": 5.35, "HSE06-D3(BJ)": 6.17}, "dipole_e_Å": 0.1}, {"state": "the saddle", "is": "a saddle", "energy_eV": -0.2, "lengths_Å": {"F144–C141": 2.07, "Al134–F144": 1.75, "O118–C141": 2.3}, "imaginary_wavenumber_per_cm": 204, "stiff_vibrations_per_cm": [1499, 3114, 3331], "bonded_neighbours_Å": {"O118": "Al139 1.74, Al107 1.82, Al104 1.91", "Al134": "O113 1.72, O121 1.75, O132 1.75, F144 1.75", "C141": "H143 1.08, H142 1.08, F145 1.28", "F144": "Al134 1.75"}, "bader_charges_e": {"O118": -1.56, "Al134": 2.49, "C141": 0.75, "F144": -0.77, "sum over the atoms from the gas": -0.11}, "gap_eV": {"r²SCAN+rVV10": 3.09, "HSE06-D3(BJ)": 4.28}, "dipole_e_Å": -0.15, "other_bonds_since_the_reactants": "O83–Al139, O90–Al139 and O98–Al139 formed"}, {"state": "the path's end", "is": "a minimum", "energy_eV": -2.14, "lengths_Å": {"F144–C141": 3.03, "Al134–F144": 1.67, "O118–C141": 1.44}, "stiff_vibrations_per_cm": [1447, 1492, 3086, 3184], "bonded_neighbours_Å": {"O118": "C141 1.44, Al139 1.83, Al107 1.90, Al104 2.07", "Al134": "F144 1.67, O113 1.74, O121 1.77, O132 1.77", "C141": "H142 1.09, H143 1.09, F145 1.37, O118 1.44", "F144": "Al134 1.67"}, "bader_charges_e": {"O118": -1.45, "Al134": 2.49, "C141": 1.0, "F144": -0.86, "sum over the atoms from the gas": -0.28}, "gap_eV": {"r²SCAN+rVV10": 4.97, "HSE06-D3(BJ)": 5.87}, "dipole_e_Å": -0.64, "other_bonds_since_the_reactants": "O83–Al139, O90–Al139 and O98–Al139 formed"}]}, "structures": {"about": "Positions in Å of the reacting groups and the atoms that hold them, with the vacuum along +z. The minima and saddles are r²SCAN+rVV10's. The slab is periodic in its plane, so two bonded atoms may be printed a cell apart.", "the path's start": "Al104 -1.77 2.08 11.47; Al107 -0.88 4.65 11.75; O113 2.46 2.01 12.61; O118 -2.01 3.56 12.63; O121 0.63 4.23 12.60; O132 -0.38 1.55 12.60; Al134 0.91 2.59 13.00; Al139 -3.60 4.15 12.62; C141 -0.69 2.92 15.34; H142 -1.34 2.27 14.76; H143 -0.81 3.99 15.15; F144 0.67 2.62 14.89; F145 -0.69 2.64 16.64", "the saddle": "Al104 -1.75 2.07 11.46; Al107 -0.86 4.65 11.75; O113 2.45 2.01 12.60; O118 -2.06 3.58 12.59; O121 0.63 4.19 12.60; O132 -0.36 1.57 12.58; Al134 0.94 2.58 13.18; Al139 -3.64 4.17 12.17; C141 -1.31 3.22 14.74; H142 -1.41 2.27 14.22; H143 -0.85 4.13 14.40; F144 0.66 2.63 14.90; F145 -1.94 3.31 15.85", "the path's end": "Al104 -1.73 2.02 11.43; Al107 -0.82 4.68 11.74; O113 2.43 2.01 12.57; O118 -2.07 3.62 12.71; O121 0.63 4.19 12.59; O132 -0.37 1.60 12.56; Al134 0.94 2.58 13.24; Al139 -3.68 4.20 12.07; C141 -1.93 3.49 14.13; H142 -1.78 2.44 14.37; H143 -1.12 4.14 14.47; F144 0.85 2.59 14.91; F145 -3.10 3.91 14.69"}, "run_times": ["search for the step's paths with the learned potential PET-MAD and D3(BJ) (145 atoms): 1,598 s on 16 vCPUs (AMD EPYC).", "starts for a second search with the learned potential PET-MAD and D3(BJ) (145 atoms): 472 s on 8 vCPUs (AMD EPYC).", "searches for saddles and their ends with a learned potential, and not DFT (145 atoms): 25 s on one shared H100.", "r²SCAN+rVV10 relaxation in VASP, with the learned potential PET-MAD choosing the steps (140 atoms): 539 s on 16 vCPUs (AMD EPYC).", "r²SCAN+rVV10 single point in VASP, after a rough start in RPBE, 11 runs (140 to 145 atoms): 256 to 361 s each on 32 vCPUs (AMD EPYC, Intel Xeon).", "r²SCAN+rVV10 relaxation of a molecule in VASP, with the learned potential PET-MAD choosing the steps (5 atoms): 182 s on 8 vCPUs (AMD EPYC).", "r²SCAN+rVV10 single point of a molecule in VASP, after a rough start in RPBE (5 atoms): 83 s on 8 vCPUs (Intel Xeon).", "r²SCAN+rVV10 search for saddles and their ends in VASP, with the learned potential PET-MAD choosing the steps (145 atoms): 5,725 s on 32 vCPUs (AMD EPYC).", "r²SCAN+rVV10 relaxation in VASP, with the learned potential PET-MAD choosing the steps, 7 runs (145 atoms): 298 to 2,373 s each on 32 vCPUs (AMD EPYC, Intel Xeon).", "rev-vdW-DF2 single point in VASP, after a rough start in RPBE, 5 runs (140 to 145 atoms): 239 to 349 s each on 16 vCPUs (AMD EPYC, Intel Xeon).", "RPBE single point in VASP, after a rough start in RPBE, 5 runs (140 to 145 atoms): 189 to 350 s each on 16 vCPUs (AMD EPYC, Intel Xeon).", "HSE06-D3(BJ) single point in VASP, after a rough start in RPBE, 5 runs (140 to 145 atoms): 474 to 704 s each on 32 vCPUs (AMD EPYC, Intel Xeon).", "rev-vdW-DF2 single point of a molecule in VASP, after a rough start in RPBE (5 atoms): 37 s on 8 vCPUs (AMD EPYC).", "RPBE single point of a molecule in VASP, after a rough start in RPBE (5 atoms): 20 s on 8 vCPUs (AMD EPYC).", "HSE06-D3(BJ) single point of a molecule in VASP, after a rough start in RPBE (5 atoms): 31 s on 8 vCPUs (AMD EPYC).", "r²SCAN+rVV10 force constants by finite differences in VASP, 4 runs (140 to 145 atoms): 4,001 to 7,865 s each on 32 vCPUs (AMD EPYC).", "r²SCAN+rVV10 force constants by finite differences in VASP (5 atoms): 788 s on 8 vCPUs (AMD EPYC)."]}